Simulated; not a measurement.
{"formula": "Ti2Cu3", "space_group": "I4/mmm", "property": "electric field gradients and quadrupole couplings", "method": {"name": "r²SCAN", "program": "dft", "known_error": "In our tests on 74 crystals, none a known magnet or with a U, 83 quadrupole couplings lay typically 10% from the measured ones, but small ones can be far off, and in four salts with nearly degenerate d orbitals Fe's Mössbauer splittings were mostly 1.6 to 3 times too large."}, "notes": ["The gradients are for atoms at rest. Vzz is the tensor's principal value of largest size. A coupling is the size of eQVzz/h, for the isotope's tabulated quadrupole moment Q (Stone, IAEA, INDC(NDS)-0833, 2021). A site's number counts its element's sites in the structure's order.", "The gradients are those of the magnetic state, whose order, uneven filling of the orbitals or slight distortion can give a site a gradient or an asymmetry that the structure's symmetry forbids. Where it makes a site's atoms differ, the largest is given. An NQR line leaves out the hyperfine field of that order, which would split it.", "The remaining notes are on the crystal's structure and ground state.", "A real form can lie above another if it is made at high pressure or temperature. DFT can also misrank two forms, as r²SCAN puts rutile above anatase, and hcp Co above bcc.", "r²SCAN can give a metal moments that are too large, or that the real one lacks, and can choose the wrong order."], "caution": "Some of these results are doubtful; see the notes after them.", "values": {"sites": {"Ti": {"Vzz_1e21_V_per_m2": 1.28, "asymmetry": 0.0, "isotope": "49Ti", "quadrupole_coupling_size_MHz": 7.64, "highest_NQR_line_MHz": 1.64}, "Cu1": {"Vzz_1e21_V_per_m2": -1.15, "asymmetry": 0.0, "Vzz_axis": "along c (towards a neighbouring Cu)", "isotope": "63Cu", "quadrupole_coupling_size_MHz": 6.13, "highest_NQR_line_MHz": 3.06}, "Cu2": {"Vzz_1e21_V_per_m2": 0.87, "asymmetry": 0.0, "Vzz_axis": "along c (towards a neighbouring Ti)", "isotope": "63Cu", "quadrupole_coupling_size_MHz": 4.64, "highest_NQR_line_MHz": 2.32}}}, "structure": {"cell": {"a": 3.099, "c": 14.207}, "sites": [["Ti", "4e", 0, 0, 0.3952], ["Cu", "2a", 0, 0, 0], ["Cu", "4e", 0, 0, 0.2062]], "relaxed_in": "r²SCAN", "starting_structure": "a calculated one from the Materials Project"}, "ground_state": {"method": "r²SCAN", "program": "dft", "energy_above_hull_meV_per_atom": 40, "magnetic_order": "antiferromagnetic", "kind_of_order_is_decided_in_this_method": false}, "notes_on_the_results": {"notes": ["By Löwdin's projections, Cu1's d orbitals hold 9.65 electrons, and dxy + dx²−y² − (dxz + dyz)/2 − dz² is −0.02, with z along the axis of Vzz; Cu2's d orbitals hold 9.69 electrons, and dxy + dx²−y² − (dxz + dyz)/2 − dz² is +0.04, with z along the axis of Vzz. These counts move charge from anions to cations, so they compare only between sites with like neighbours, and to about 0.03 electron. A positive imbalance makes Vzz more positive, but uneven p orbitals, which aren't counted, often outweigh it.", "At Ti, a coarser mesh of k-points may change the gradient by up to a quarter, or by 0.04 × 10²¹ V/m² where it is small.", "The remaining notes are on the crystal's structure and ground state.", "Another structure of this formula, a measured one (COD 1525232) in space group P4/nmm, lies 38 meV per atom below the crystal.", "The magnetic order is undecided, since the lowest states are too close to rank with confidence."]}, "run_times": {"this_property": ["r²SCAN single point with electric field gradients, 2 runs (10 atoms, spin-polarised): 27 s (1,350 k-points) and 39 s (2,704 k-points) on 16 vCPUs (AMD EPYC).", "r²SCAN single point (10 atoms, 800 k-points, spin-polarised): 30 s on 16 vCPUs (AMD EPYC).", "Together these used 26 vCPU-minutes."]}}